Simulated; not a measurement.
{"formula": "C14H22CoN4O12", "space_group": "P-1", "property": "band gap", "method": {"name": "HSE06, without phonons or spin–orbit coupling", "program": "dft", "known_error": "In our tests on 44 magnetic insulators of 3d metals, HSE06 missed the measured gap, mostly an edge of absorption, by 0.7 eV on average, and was usually too wide."}, "notes": ["The least direct gap is taken within one spin.", "Excitations within a partly filled d shell can absorb light far below this gap.", "Coordinates of k are in the reciprocal axes of the conventional cell.", "The remaining notes are on the crystal's structure and ground state.", "r²SCAN+rVV10 can choose the wrong magnetic order, or give one to a crystal that really has none."], "caution": "The crystal's structure or ground state is in some doubt; see the notes after the results.", "values": {"band_gap_eV": 3.95, "gap_type": "between opposite spins", "valence_top_at": "zone-boundary point k = (0, 0.5, 0)", "conduction_bottom_at": "zone-boundary point k = (0.5, 0, −0.5)", "least_direct_gap_eV": 3.99, "least_direct_gap_at": "zone-boundary point k = (0.5, 0, 0)"}, "structure": {"cell": {"a": 6.802, "b": 8.727, "c": 9.071, "alpha": 65.7, "beta": 87.14, "gamma": 72.75}, "sites": [["N", "2i", 0.1317, 0.8458, 0.874], ["N", "2i", 0.2734, 0.7005, 0.7276], ["H", "2i", 0.0298, 0.123, 0.5717], ["H", "2i", 0.2106, 0.0064, 0.4792], ["H", "2i", 0.2087, 0.6773, 0.3752], ["H", "2i", 0.2376, 0.3733, 0.1679], ["H", "2i", 0.3199, 0.0831, 0.079], ["H", "2i", 0.3142, 0.6761, 0.6255], ["H", "2i", 0.311, 0.1401, 0.7229], ["H", "2i", 0.3385, 0.2311, 0.5123], ["H", "2i", 0.4012, 0.8777, 0.1066], ["H", "2i", 0.4443, 0.6342, 0.3884], ["H", "2i", 0.4992, 0.017, 0.6395], ["Co", "1a", 0, 0, 0], ["C", "2i", 0.1293, 0.6156, 0.1376], ["C", "2i", 0.1765, 0.669, 0.9687], ["C", "2i", 0.1843, 0.0304, 0.5887], ["C", "2i", 0.1915, 0.8618, 0.7282], ["C", "2i", 0.2666, 0.5754, 0.8786], ["C", "2i", 0.3439, 0.1094, 0.6177], ["C", "2i", 0.3512, 0.3845, 0.924], ["O", "2i", 0.0499, 0.7326, 0.1861], ["O", "2i", 0.1716, 0.4492, 0.2333], ["O", "2i", 0.2845, 0.9877, 0.0667], ["O", "2i", 0.3285, 0.283, 0.069], ["O", "2i", 0.3239, 0.6572, 0.447], ["O", "2i", 0.4406, 0.3331, 0.8221]], "relaxed_in": "r²SCAN+rVV10", "starting_structure": "a measured one from the Crystallography Open Database"}, "ground_state": {"method": "r²SCAN+rVV10", "program": "dft", "energy_above_hull_meV_per_atom": 113, "band_gap_eV": 2.05, "magnetic_order": "ferromagnetic", "kind_of_order_is_decided_in_this_method": false}, "notes_on_the_results": {"notes": ["The valence top is in the minority spin, and the conduction bottom in the other.", "The remaining notes are on the crystal's structure and ground state.", "Its volume ends 8% smaller than in the measured structure from which it began. The calculation leaves out thermal and zero-point expansion.", "The magnetic order is undecided, since the lowest states are too close to rank with confidence."]}, "run_times": {"this_property": ["HSE06 single point with band energies (53 atoms, 18 k-points, bands at 6 k-points, spin-polarised): 85 s on 16 vCPUs (Intel Xeon)."]}}